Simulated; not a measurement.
{"material": "amorphous SiO₂/largely crystalline HfO₂ with an oxide layer of 75% Ga and 25% Eu", "family": "dipole layers between amorphous silica and largely crystalline hafnia", "design": {"dopant": "Eu", "codopant": "Ga", "share": 75}, "added_cations_1e14_per_cm2": {"Eu": 1.81, "Ga": 5.44}, "method": "Learned potentials made this structure. NEP89 quenched the two films, and PET-MAD relaxed them, and then, with every mass set to 25 u, melted the middle of the stack at 5000 K, held it at 3200 K for 4.5 ps, cooled it to 1400 K in 9 ps and then to 100 K, and relaxed it. r²SCAN in VASP at 420 eV (PAW, Γ point, dipole correction) then relaxed it for up to 12 steps, towards 0.12 eV/Å. Atoms tagged 0 stayed where the potentials put them, and those tagged 2 moved as one body. A threshold shift is the vacuum step of a blank, which is the same stack with a layer of HfO₂, less this stack's. The learned potential is poor for open 4f shells, so it melted Y in place of Eu, and only the DFT relaxation tells the two apart. There Eu is trivalent, with its 4f electrons held in the core, so their levels are left out of the gap. Our DFT code has no PAW file of Eu, Gd or Yb with 4f in the core, so VASP calculated these cells. The undoped ones are our DFT code's.", "check_against_measurements": "This method missed its check: for six elements, differences between mean shifts were 0.32 V off, where 0.25 was allowed and predicting no change gives 0.44. That supports a large change's direction, and not its size. The other quantities are unchecked. No measured shift was compared for Eu. No measured shift was compared for Ga.", "limits": "There is no silicon channel, gate metal or fixed charge, and the layer was put at the interface by hand. The potentials have no explicit long-range electrostatics. PET-MAD's energies favour large dipoles more than r²SCAN's do, so it probably exaggerates differences between layers. The slab's free faces can set its gap. The melt's height is fixed by an assumed volume for each oxide, which the added thickness mostly repeats.", "note": "This is one small glass. Its step scatters from glass to glass by 0.6 to 1.2 V, depending on the layer, so only the mean of many is a prediction. A state's shares are of its weight inside VASP's PAW spheres, and another division would give other shares.", "zero_of_the_shifts": "The blank only adds HfO₂ to HfO₂, which should shift nothing, yet its vacuum step lies 0.26 ± 0.05 V from that of the stack with no layer, for an unknown cause. So the zero of these shifts is unsure by about that much, and those from the blank were mostly more negative than the measured ones. This layer's mean shift is negative from the blank and positive from the stack with no layer, so the calculation doesn't show which way it moves a threshold.", "threshold_shift_of_all_cells_V": {"mean": -0.096, "standard_error": 0.076, "cells": 128, "mean_from_the_stack_with_no_layer": 0.169}, "r2SCAN": {"vacuum_step_hafnia_less_silica_eV": -2.241, "slab_gap_eV": 3.695, "highest_filled_state_shares": {"O": 0.95, "Si": 0.0, "Hf": 0.01, "Ga": 0.01, "Eu": 0.03}, "lowest_empty_state_shares": {"O": 0.24, "Si": 0.0, "Hf": 0.64, "Ga": 0.1, "Eu": 0.01}, "threshold_shift_V": 1.507, "largest_force_left_eV_per_angstrom": 0.11, "dopants": {"Eu": {"effective_coordination_number": 5.08, "oxygen_bond_angstrom": 2.269, "share_of_its_oxygens_on_Si": 0.67, "share_of_its_oxygens_on_Hf": 0.33}, "Ga": {"effective_coordination_number": 4.09, "oxygen_bond_angstrom": 1.878, "share_of_its_oxygens_on_Si": 0.3, "share_of_its_oxygens_on_Hf": 0.65}}, "Si_O_Si_bridges": 42, "oxygens_on_one_Si": 12, "O_O_bonds": 0}, "structure_from_the_learned_potentials": {"cell_angstrom": [10.5, 10.5, 29.0], "elements": "O O Si O O O O O O O Si O O O Si Si O O Si Si O O Si Si O O Si O Si Si O Si Si Si Si Si O Si Si O Si O Si O O O O O Si O O O O O O Si O O O O O O O Si O O Si O O O O O O Hf Hf Hf O O O Hf O O O O O Hf O O O Hf Hf Hf O O O Hf O O O O O Hf O O O O O O O Hf O O O O Hf O Hf O O Hf Hf O O O Hf O O O O O Hf O Hf Hf Hf Hf O Hf O O O Hf O Hf O Ga O Ga O Eu Ga O Ga O Eu O Ga O O Ga O O O O", "tags": "10100010110100101111011010000011100011111111101011110000100000100001011122112221211122111112122221211212212122121111121221112222222111121112222111111111111111111111", "positions_angstrom": [[8.48, 8.91, 10.131], [10.096, 2.97, 6.229], [1.247, 9.517, 11.408], [10.276, 7.886, 8.352], [8.275, 9.634, 7.708], [0.673, 5.413, 7.47], [8.359, 5.21, 10.408], [6.567, 9.819, 5.563], [1.305, 6.099, 9.783], [1.427, 5.387, 15.462], [7.968, 6.648, 6.577], [2.794, 7.557, 13.909], [10.433, 0.871, 7.773], [6.603, 4.826, 8.57], [2.865, 7.117, 12.347], [10.237, 1.318, 6.218], [6.475, 1.562, 12.008], [4.7, 2.251, 18.067], [8.088, 1.751, 12.151], [1.603, 4.912, 10.84], [8.426, 7.992, 5.722], [4.002, 1.434, 11.152], [5.546, 5.075, 13.209], [3.906, 7.888, 8.128], [4.447, 7.167, 11.913], [9.047, 0.356, 5.594], [1.273, 0.52, 8.604], [5.052, 3.951, 6.748], [8.095, 9.594, 6.096], [8.754, 8.41, 8.66], [6.075, 4.931, 11.64], [5.184, 8.113, 10.817], [3.282, 2.379, 10.017], [2.573, 0.771, 6.064], [4.541, 2.48, 7.199], [5.128, 10.182, 6.229], [5.503, 9.612, 11.412], [10.428, 9.081, 16.343], [8.83, 9.206, 11.683], [8.721, 0.282, 12.011], [6.777, 5.511, 10.184], [6.11, 6.255, 14.286], [5.163, 0.625, 11.989], [2.828, 3.869, 10.524], [2.005, 5.764, 12.145], [2.347, 10.496, 7.5], [6.21, 3.895, 14.217], [4.578, 6.407, 7.979], [9.319, 3.898, 10.222], [0.211, 4.109, 11.026], [6.346, 7.092, 10.262], [8.574, 2.631, 10.874], [7.896, 7.128, 8.147], [5.435, 1.147, 6.911], [3.135, 2.264, 6.403], [9.962, 4.317, 7.191], [10.374, 8.813, 11.912], [4.354, 2.448, 8.805], [2.32, 7.533, 7.889], [6.473, 6.124, 6.22], [8.878, 5.3, 6.467], [1.109, 0.936, 5.383], [4.211, 8.465, 9.58], [0.96, 6.769, 8.364], [9.624, 3.639, 8.638], [4.681, 8.892, 7.114], [5.628, 5.337, 7.371], [1.908, 1.801, 9.374], [3.78, 10.468, 5.305], [2.285, 8.276, 11.389], [2.54, 9.188, 18.236], [1.027, 9.997, 9.846], [5.761, 5.63, 21.685], [7.016, 2.128, 23.266], [5.832, 5.067, 16.118], [5.89, 2.266, 19.623], [8.484, 5.632, 21.871], [5.762, 2.128, 21.684], [5.724, 0.379, 23.641], [3.378, 7.376, 18.438], [5.722, 7.384, 23.64], [1.824, 3.841, 19.688], [2.12, 2.167, 17.827], [6.851, 1.202, 16.212], [0.469, 3.88, 23.632], [9.6, 7.38, 22.159], [9.631, 7.646, 15.98], [9.742, 5.529, 17.751], [7.147, 7.339, 19.573], [3.399, 0.575, 18.106], [8.259, 0.674, 17.405], [7.018, 9.126, 23.266], [7.013, 6.801, 16.799], [3.236, 2.131, 21.88], [5.764, 9.125, 21.683], [9.598, 3.88, 22.158], [0.47, 0.379, 23.633], [7.143, 3.938, 19.278], [8.486, 9.129, 21.872], [1.983, 0.569, 19.731], [8.546, 2.409, 13.56], [4.348, 7.383, 22.171], [10.387, 8.792, 17.98], [8.165, 7.378, 23.689], [2.91, 3.88, 23.693], [4.572, 7.23, 20.069], [5.722, 3.882, 23.641], [2.266, 5.702, 18.093], [8.163, 3.88, 23.685], [1.761, 9.129, 23.266], [9.818, 3.949, 19.938], [0.468, 7.38, 23.633], [5.085, 8.895, 18.077], [3.964, 4.314, 16.19], [6.023, 5.659, 19.699], [3.926, 0.184, 16.143], [0.619, 2.129, 19.462], [0.512, 5.624, 21.677], [1.821, 7.394, 19.86], [1.762, 5.628, 23.265], [7.017, 5.63, 23.266], [9.745, 7.204, 19.948], [4.728, 0.359, 19.927], [4.591, 3.932, 20.059], [9.599, 0.381, 22.16], [3.234, 9.132, 21.88], [2.91, 0.381, 23.695], [3.234, 5.632, 21.879], [0.509, 2.128, 21.678], [8.165, 0.379, 23.688], [4.35, 0.381, 22.172], [9.992, 0.347, 20.005], [8.697, 7.464, 18.219], [0.968, 9.31, 19.649], [6.295, 9.369, 19.562], [4.35, 3.882, 22.169], [4.057, 7.09, 16.31], [3.326, 3.896, 18.142], [4.99, 5.474, 18.068], [0.511, 9.125, 21.678], [8.482, 2.129, 21.872], [1.763, 2.13, 23.265], [2.908, 7.38, 23.694], [0.758, 5.609, 19.555], [1.33, 9.266, 15.714], [3.087, 5.907, 15.03], [4.718, 0.419, 13.567], [8.71, 3.912, 18.216], [7.78, 9.252, 18.059], [7.839, 7.534, 14.507], [8.033, 3.731, 14.651], [8.921, 5.367, 14.671], [5.565, 0.34, 15.264], [9.411, 10.284, 16.065], [2.757, 9.791, 14.277], [9.515, 2.24, 17.961], [5.614, 8.083, 16.509], [7.178, 0.774, 19.256], [1.777, 0.03, 12.527], [10.284, 5.8, 15.813], [6.302, 9.102, 15.206], [7.924, 8.302, 12.617], [7.538, 3.952, 16.556], [3.987, 5.093, 13.574]]}, "structure_after_r2SCAN": {"cell_angstrom": [10.5, 10.5, 29.0], "elements": "O O Si O O O O O O O Si O O O Si Si O O Si Si O O Si Si O O Si O Si Si O Si Si Si Si Si O Si Si O Si O Si O O O O O Si O O O O O O Si O O O O O O O Si O O Si O O O O O O Hf Hf Hf O O O Hf O O O O O Hf O O O Hf Hf Hf O O O Hf O O O O O Hf O O O O O O O Hf O O O O Hf O Hf O O Hf Hf O O O Hf O O O O O Hf O Hf Hf Hf Hf O Hf O O O Hf O Hf O Ga O Ga O Eu Ga O Ga O Eu O Ga O O Ga O O O O", "tags": "10100010110100101111011010000011100011111111101011110000100000100001011122112221211122111112122221211212212122121111121221112222222111121112222111111111111111111111", "positions_angstrom": [[8.423, 8.876, 10.111], [10.096, 2.97, 6.229], [1.188, 9.59, 11.4], [10.276, 7.886, 8.352], [8.275, 9.634, 7.708], [0.673, 5.413, 7.47], [8.376, 5.241, 10.401], [6.567, 9.819, 5.563], [1.331, 6.11, 9.777], [1.32, 4.992, 15.193], [7.968, 6.648, 6.577], [2.826, 7.34, 13.969], [10.433, 0.871, 7.773], [6.603, 4.826, 8.57], [2.872, 7.088, 12.38], [10.237, 1.318, 6.218], [6.526, 1.431, 11.87], [4.561, 1.903, 17.814], [8.124, 1.665, 12.04], [1.602, 4.905, 10.821], [8.426, 7.992, 5.722], [3.996, 1.388, 11.105], [5.467, 4.829, 13.034], [3.906, 7.888, 8.128], [4.415, 7.085, 11.863], [9.047, 0.356, 5.594], [1.273, 0.52, 8.604], [5.052, 3.951, 6.748], [8.095, 9.594, 6.096], [8.754, 8.41, 8.66], [6.039, 4.782, 11.493], [5.172, 8.056, 10.797], [3.274, 2.374, 10.007], [2.573, 0.771, 6.064], [4.541, 2.48, 7.199], [5.128, 10.182, 6.229], [5.498, 9.547, 11.366], [10.304, 8.796, 16.084], [8.861, 9.192, 11.618], [8.895, 0.284, 11.799], [6.785, 5.475, 10.138], [5.994, 6.01, 14.108], [5.175, 0.568, 11.899], [2.834, 3.869, 10.523], [1.931, 5.819, 12.106], [2.347, 10.496, 7.5], [6.11, 3.636, 14.038], [4.578, 6.407, 7.979], [9.32, 3.915, 10.212], [0.217, 4.102, 11.01], [6.341, 7.047, 10.269], [8.539, 2.672, 10.848], [7.896, 7.128, 8.147], [5.435, 1.147, 6.911], [3.135, 2.264, 6.403], [9.962, 4.317, 7.191], [10.389, 8.69, 11.794], [4.354, 2.448, 8.805], [2.32, 7.533, 7.889], [6.473, 6.124, 6.22], [8.878, 5.3, 6.467], [1.109, 0.936, 5.383], [4.152, 8.423, 9.603], [0.96, 6.769, 8.364], [9.624, 3.639, 8.638], [4.681, 8.892, 7.114], [5.628, 5.337, 7.371], [1.894, 1.804, 9.374], [3.78, 10.468, 5.305], [2.39, 8.508, 11.735], [2.414, 8.831, 17.975], [1.071, 9.946, 9.811], [5.633, 5.276, 21.383], [6.888, 1.774, 22.964], [5.678, 4.804, 15.909], [5.77, 1.929, 19.343], [8.356, 5.278, 21.57], [5.634, 1.775, 21.382], [5.596, 0.025, 23.339], [3.263, 7.035, 18.184], [5.594, 7.031, 23.339], [1.697, 3.502, 19.399], [2.0, 1.802, 17.586], [6.777, 0.951, 16.13], [0.341, 3.527, 23.331], [9.472, 7.026, 21.858], [9.618, 7.314, 15.739], [9.661, 5.22, 17.518], [7.046, 6.982, 19.32], [3.287, 0.218, 17.894], [8.192, 0.326, 17.238], [6.89, 8.773, 22.964], [6.912, 6.523, 16.607], [3.108, 1.777, 21.579], [5.636, 8.772, 21.381], [9.47, 3.526, 21.856], [0.342, 0.026, 23.332], [7.037, 3.575, 19.083], [8.358, 8.776, 21.571], [1.851, 0.209, 19.48], [8.536, 2.182, 13.51], [4.22, 7.029, 21.869], [10.246, 8.514, 17.722], [8.037, 7.025, 23.388], [2.782, 3.527, 23.391], [4.461, 6.846, 19.783], [5.594, 3.529, 23.34], [2.17, 5.358, 17.832], [8.035, 3.526, 23.383], [1.633, 8.775, 22.964], [9.708, 3.61, 19.671], [0.34, 7.026, 23.332], [4.954, 8.571, 17.857], [3.83, 3.977, 15.936], [5.938, 5.307, 19.435], [3.86, -0.115, 15.973], [0.528, 1.782, 19.178], [0.384, 5.27, 21.375], [1.708, 7.044, 19.586], [1.634, 5.274, 22.963], [6.889, 5.276, 22.964], [9.648, 6.888, 19.68], [4.601, 0.018, 19.668], [4.467, 3.564, 19.797], [9.471, 0.027, 21.858], [3.106, 8.779, 21.579], [2.781, 0.027, 23.394], [3.106, 5.278, 21.577], [0.38, 1.774, 21.377], [8.037, 0.025, 23.386], [4.222, 0.027, 21.87], [9.862, 0.001, 19.705], [8.58, 7.14, 17.97], [0.847, 8.952, 19.369], [6.186, 9.022, 19.307], [4.222, 3.529, 21.867], [4.063, 6.634, 16.161], [3.21, 3.533, 17.871], [4.914, 5.01, 17.839], [0.383, 8.772, 21.377], [8.354, 1.776, 21.57], [1.635, 1.776, 22.963], [2.78, 7.027, 23.392], [0.652, 5.272, 19.268], [1.194, 9.145, 15.5], [2.986, 5.535, 14.819], [4.7, 0.376, 13.461], [8.596, 3.587, 17.982], [7.667, 8.914, 17.854], [7.769, 7.304, 14.312], [7.924, 3.495, 14.532], [8.813, 5.116, 14.453], [5.514, 0.114, 15.126], [9.167, 9.888, 15.79], [2.654, 9.717, 14.04], [9.432, 1.911, 17.704], [5.495, 7.799, 16.268], [7.052, 0.426, 19.038], [1.508, 0.227, 12.466], [10.205, 5.475, 15.58], [6.182, 8.862, 15.007], [7.889, 8.41, 12.576], [7.414, 3.726, 16.395], [3.9, 4.807, 13.332]]}, "run_times": ["melt and quench of 2 cells with the learned potential PET-MAD, 64 runs (164 atoms): 3,142 to 5,667 s each on 4 vCPUs (AMD EPYC).", "r²SCAN relaxation in VASP, 128 runs (164 atoms): 1,102 to 7,473 s each on 16 vCPUs (AMD EPYC, Intel Xeon).", "HSE06 single point in VASP, 4 runs (164 atoms): 1,458 to 1,995 s each on 16 vCPUs (AMD EPYC, Intel Xeon)."]}